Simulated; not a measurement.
{"material": "amorphous Sn₅₁Zn₃₅In₁₄ oxide", "nominal_atomic_percent": {"In": 5.43, "O": 61.24, "Sn": 19.77, "Zn": 13.57}, "how_its_cells_were_made": "The learned potential PET-MAD-S 1.6 cooled 6 melts of about 102 atoms (starting temperature 3300 to 3700 K) at 73 to 82 K/ps, with its pressure corrected to DFT's, to 45% of their starting temperature, and then to 300 K in a few ps. VASP, in r²SCAN+rVV10 without spin, then relaxed each glass's atoms and volume at 0 K. Springs kept the hot anions from pairing. So fast a quench leaves more disorder than a real glass has, and the composition may really crystallise or unmix.", "cells": 6, "density": {"method": "The volume that VASP's r²SCAN+rVV10 gave after the learned potential's quench.", "known_error": "It was 4% from the measured density (root mean square) in 45 oxide glasses and dense films.", "g_per_cm3": 6.38}, "thermal_conductivity": {"method": "Calculated by the harmonic theory of Allen and Feldman, in r²SCAN+rVV10 without spin, by our plane-wave PAW DFT code. That relaxed each cell's atoms again at its volume, to 0.003 eV/Å, and found its force constants by perturbation theory, at 500 eV and Γ. They were interpolated to 4×4×4 wavevectors, with the long-ranged forces of the Born charges. A mode's diffusivity sums its couplings to the others by the heat flux, and we gave that sum's delta function a Gaussian's standard deviation of 0.97 to 1.1 meV, which is four spacings of the lower half of the modes. The modes have Bose–Einstein statistics, and the structure is frozen at every temperature. Anharmonicity, the long free paths of sound waves, any electrons' heat and a film's interfaces are left out.", "known_error": "It usually reads low, and it failed its check on films. For about 55 bulk oxide glasses at room temperature, it gave a median 0.8 of the measured value, and 0.65 to 1.1 for eight in ten. About a quarter of those were measured as diffusivities, which we multiplied by our own heat capacities. For 19 oxide and nitride films the median was 0.8 too, but that range was 0.5 to 1.6, and it predicted the changes between one laboratory's films no better than assuming none. In–Zn and In–Ga–Zn oxides read 0.45 to 0.75, and no oxide of Hf or Zr could be checked. Other temperatures are nearly unchecked, and the cold values can be much lower still, as Si₃N₄'s was at 100 K.", "numerical_tests": "In tests on three to fourteen oxide cells each, other k-points, a higher cutoff or HSE06 moved the value at 300 K by under 2%. Twice the atoms moved Al₂O₃'s by 2%, and SiO₂'s by −1 ± 8%. VASP's force constants, with our own sum, agreed within 3% in two cells.", "at_300_k_w_per_m_k": 0.794, "its_standard_error_over_the_cells": 0.01, "by_cell_at_300_k_w_per_m_k": {"1": 0.806, "2": 0.85, "3": 0.757, "4": 0.77, "5": 0.798, "6": 0.786}, "thermal_diffusivity_at_300_k_mm2_per_s": 0.312, "by_temperature_w_per_m_k": {"100 K": 0.436, "150 K": 0.578, "200 K": 0.677, "250 K": 0.746, "300 K": 0.794, "400 K": 0.853, "500 K": 0.885, "600 K": 0.904}}, "minimum_thermal_conductivity": {"method": "Cahill and Pohl's formula, for comparison, with the speeds of sound from Voigt's averages of VASP's r²SCAN+rVV10 elastic constants. For those a learned potential proposed how the ions follow a strain.", "known_error": "For about 75 oxides and nitrides, the value at 300 K was a median 1.0 times the measured one, and 0.7 to 1.6 for eight in ten. Such cells' Young's moduli average about a fifth under the measured ones, so the speeds are probably a tenth low.", "longitudinal_and_transverse_speeds_km_per_s": [5.2, 2.66], "at_300_k_w_per_m_k": 0.96, "at_high_temperature_w_per_m_k": 1.1}, "thermodynamics": {"method": "Our harmonic sums over the same r²SCAN+rVV10 modes of our DFT code, at constant volume.", "known_error": "They weren't checked against measurements. They leave out anharmonicity, expansion, the glass transition and the configurational entropy.", "heat_capacity_j_per_g_k": {"100 K": 0.175, "150 K": 0.257, "200 K": 0.319, "250 K": 0.365, "300 K": 0.399, "400 K": 0.441, "500 K": 0.465, "600 K": 0.479}, "vibrational_entropy_at_300_k_j_per_k_and_mole_of_atoms": 21.1, "zero_point_energy_mev_per_atom": 64.3}, "vibrations": {"method": "Our sums over the same harmonic r²SCAN+rVV10 modes and Allen–Feldman diffusivities of our DFT code, with the cells pooled. A participation ratio is 1 where all atoms share a mode's energy equally.", "known_error": "They weren't checked against measurements. In four cells of various glasses, VASP's wavenumbers agreed within about 5 cm⁻¹ (root mean square). So small a cell describes the lowest band poorly, and overstates a localised mode's participation ratio.", "columns": ["per cent of the modes", "their mean diffusivity in mm²/s", "per cent of the conductivity at 300 K", "their mean participation ratio at Γ", "per cent of the infrared intensity at Γ, by the Born charges of every cell"], "by_wavenumber_per_cm": {"0 to 50": [1.7, 0.832, 5.9, 0.16, 0.2], "50 to 100": [8.6, 0.461, 16.2, 0.26, 1.1], "100 to 150": [11.5, 0.399, 18.5, 0.31, 1.7], "150 to 200": [9.7, 0.372, 14.2, 0.36, 4.3], "200 to 250": [9.1, 0.308, 10.6, 0.38, 6.1], "250 to 300": [8.0, 0.23, 6.6, 0.39, 7.6], "300 to 350": [6.1, 0.192, 4.0, 0.29, 9.6], "350 to 400": [5.6, 0.195, 3.5, 0.25, 12.3], "400 to 450": [6.4, 0.238, 4.5, 0.26, 13.7], "450 to 500": [6.3, 0.269, 4.6, 0.27, 13.5], "500 to 550": [6.4, 0.254, 4.1, 0.27, 9.3], "550 to 600": [6.0, 0.238, 3.2, 0.24, 7.9], "600 to 650": [5.2, 0.217, 2.3, 0.21, 5.4], "650 to 700": [4.6, 0.153, 1.3, 0.15, 3.4], "700 to 750": [3.8, 0.09, 0.6, 0.1, 2.7], "750 to 800": [1.0, 0.033, 0.1, 0.04, 0.8], "800 to 850": [0.2, 0.007, 0.0, 0.02, 0.2]}}, "dielectric_response": {"method": "Perturbation theory in r²SCAN+rVV10 by our DFT code, on a shifted 2×2×2 mesh, with the ions' part from the harmonic modes at Γ. One soft mode can dominate that part in a cell, so these are medians over every cell.", "known_error": "These weren't themselves checked against measurements. In 356 oxide cells both constants were a median 2% above those of a method in VASP, whose static constant erred by about 25% against measured oxides. That one was 1.6 to 1.8 times too high for five of nine films with much La or Zr, and only 0.4 to 0.6 of the four highest measured constants, those of Nb₂O₅, SrTa₂O₆, LaLuO₃ and a bismuth borate.", "electronic_dielectric_constant": 4.29, "static_dielectric_constant": 14.4, "mean_born_charges_e": {"In": 3.32, "O": -2.08, "Sn": 4.01, "Zn": 2.2}}, "run_times": ["r²SCAN+rVV10 relaxation, perturbation theory with a field and Allen–Feldman sums in our DFT code, 6 runs (96 to 103 atoms): 644 to 814 s each on 16 vCPUs (AMD EPYC)."]}